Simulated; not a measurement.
{"formula": "ErCrO4", "space_group": "I4_1/a", "property": "orbital make-up of the electronic states", "method": {"name": "r²SCAN+U (U = 1 eV on Cr), with Löwdin's projections of the states", "program": "our DFT code", "known_error": "In our tests on eleven compounds of Cr to Ni, VASP's U, which acts on other orbitals than our DFT code's, gave the d states 1 to 9 points more of the valence edge, in one made the lowest empty state another band's, and moved the d states' centre up by up to 0.4 eV and the anion's p down by up to 0.6 in the five where those were compared, while another choice of orbitals often changes a share by 10 to 60% of itself."}, "notes": ["Our DFT code projects the states on free atoms' orbitals, made orthogonal by Löwdin's method, and our own script averages over energy, so counts and shares are approximate.", "A shell's centre is the mean energy of the middle 80% of its filled states, over all its element's atoms, and its marks are the means around their 10% and 90% points. Its count includes its share of the bonds, so a formally empty shell has one too.", "What a shell has below the lowest energy that is counted, as in the 2s bands of N, O and F, is left out, so its count can be short.", "Energies are from the valence-band top, and states are counted down to −12 eV. A shell may have gaps between its marks, so its centre is a mean and needn't be a level. Weight in a distant band can pull a mark far out, and the centre too.", "The U lowers the filled states of the shell that it acts on and raises the empty ones, so these figures depend on its size.", "The shares of the highest filled and the lowest empty state are means over any states that are degenerate with them. Those within 0.3 eV can differ, since a flatter band nearby can outweigh that state.", "The rest of the states lies in shells that aren't named, such as most elements' outer s, or in no orbital, as between the atoms. Most metals' empty p shells aren't projected on, so their neighbours' counts and shares take in part of that weight.", "The d shell of Er is wide enough to take in part of the neighbours' states, so its weight in the filled states can be too high.", "The remaining notes are on the crystal's structure and ground state.", "A real form can lie above another if it is made at high pressure or temperature. DFT can also misrank two forms, as r²SCAN puts rutile above anatase, and hcp Co above bcc.", "Er is calculated as trivalent, with its 4f electrons held in the core, so their moment and levels are left out. Its PAW file is pslibrary's, regenerated with an added f projector that was set by agreement with VASP.", "r²SCAN+U can choose the wrong magnetic order, or give one to a crystal that really has none."], "caution": "The crystal's structure or ground state is in some doubt; see the notes after the results.", "structure": {"origin_choice": 2, "cell": {"a": 4.963, "c": 11.11}, "sites": [["Er", "4a", 0, 0.25, 0.125], ["Cr", "4b", 0, 0.25, 0.625], ["O", "16f", 0.1458, 0.0085, 0.297]], "relaxed_in": "r²SCAN+U (U = 1 eV on Cr)", "starting_structure": "a calculated one from the Materials Project"}, "values": {"filled_shells": {"Er 5d": {"electrons_per_atom": 1.1, "centre_eV": -4.46, "lower_mark_eV": -5.9, "upper_mark_eV": -2.1}, "Cr 3d": {"electrons_per_atom": 3.9, "centre_eV": -4.6, "lower_mark_eV": -5.9, "upper_mark_eV": -1.0}, "O 2p": {"electrons_per_atom": 4.8, "centre_eV": -3.71, "lower_mark_eV": -5.7, "upper_mark_eV": -1.8}}, "shares_within_0.3_eV_of_the_valence_band_top_percent": {"O 2p": 46, "Cr 3d": 46, "Er 5d": 4, "the rest": 4}, "shares_within_0.3_eV_of_the_conduction_band_bottom_percent": {"Cr 3d": 58, "O 2p": 31, "Er 5d": 8, "the rest": 3}, "shares_of_the_highest_filled_state_percent": {"O 2p": 49, "Cr 3d": 44, "Er 5d": 2, "the rest": 4}, "shares_of_the_lowest_empty_state_percent": {"Cr 3d": 60, "O 2p": 25, "Er 5d": 12, "the rest": 2}}, "ground_state": {"method": "r²SCAN+U", "program": "our DFT code", "energy_above_hull_meV_per_atom": 10, "magnetic_order_without_4f_moments": "antiferromagnetic", "kind_of_order_is_decided_in_this_method": false}, "notes_on_the_results": {"notes": ["The remaining notes are on the crystal's structure and ground state.", "The crystal lies 10 meV per atom above another structure of this formula, one from the Materials Project in space group I4_1/amd.", "The magnetic order is undecided, since the lowest states are too close to rank with confidence.", "The gap depends on the order: in r²SCAN+U and on the same k-points, another state, with a net moment of 1.0 μB per formula unit, has a gap that is 0.31 eV narrower.", "The electrons with a U may settle in several states, and this is the lowest that a search found in this cell.", "In our tests on oxides of tetravalent or pentavalent Cr, so narrow a gap in r²SCAN with a U was typically a quarter of HSE06's. So it may be several times too narrow, though the only one that we could set against measurement was too wide."]}, "run_times": {"this_property": ["Our DFT code, r²SCAN+U single point with density of states (12 atoms, 7×7×7 k-mesh, 12×12×12 k-mesh for the density of states, spin-polarised): 40 s on 16 vCPUs (AMD EPYC)."]}}